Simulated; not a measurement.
{"formula": "TiPt", "space_group": "Pmma", "property": "relaxed structure and ground state", "method": {"name": "vdW-DF2", "program": "VASP 6.6.1", "in_general": "The crystal is relaxed with density functional theory in VASP, a plane-wave PAW code, using vdW-DF2, a nonlocal van der Waals functional, with spin. DFT starts from a learned potential's guess (PET-MAD or PET-OMat) where that lies near the starting structure, and from the starting structure too where the guess goes far. A few collinear magnetic orders are tried wherever a moment survives, and the relaxation keeps the starting symmetry unless such an order lowers it. All this is at 0 K, for perfectly ordered crystals, without zero-point energy, spin–orbit coupling or a Hubbard U. VASP gives the energies, forces and stresses, and our own optimiser moves the atoms and the cell, with the stress corrected for the finite cutoff."}, "values": {"volume_Å3_per_atom": 16.88, "density_g_per_cm3": 11.95, "formation_energy_eV_per_atom": -0.89, "band_gap_eV": 0.0, "magnetic_order": "none"}, "structure": {"cell": {"a": 4.761, "b": 2.844, "c": 4.987}, "sites": [["Ti", "2e", 0.25, 0, 0.2023], ["Pt", "2f", 0.25, 0.5, 0.6961]], "relaxed_in": "vdW-DF2", "starting_structure": "a calculated one from the Materials Project", "before_relaxation": {"space_group": "Pmma", "cell": {"a": 4.6, "b": 2.768, "c": 4.85}, "sites": [["Ti", "2e", 0.25, 0, 0.1988], ["Pt", "2f", 0.25, 0.5, 0.6878]]}}, "notes_on_the_results": {"notes": ["Relaxed TiPt: space group Pmma, 4 atoms in the primitive cell, 16.88 Å³ per atom, 11.95 g/cm³", "Neighbours: Ti has 8 Pt (4 at 2.82, 2 at 2.84 and 2 at 2.90 Å) and 4 Ti (2 at 2.84 and 2 at 3.12 Å) [anticuboctahedron]. Pt has 8 Ti (4 at 2.82, 2 at 2.84 and 2 at 2.90 Å) and 4 Pt (2 at 2.84 and 2 at 3.08 Å) [anticuboctahedron].", "Formation energy: −0.890 eV per atom, from hcp Ti (space group P6_3/mmc) and fcc Pt (space group Fm-3m).", "Magnetism: no moments. No lower state came from starting with parallel or opposed spins.", "Band gap (vdW-DF2): none, so it is a metal. The density of states at the Fermi level, averaged over about 0.1 eV, is 1.22 per eV per atom."]}, "run_times": {"this_calculation": ["VASP, vdW-DF2 single point, 9 runs (light settings): from 26 s (4 atoms, 72 k-points, spin-polarised) to 2.0 min (4 atoms, 350 k-points, spin-polarised) on 16 vCPUs, summing to 11 min.", "The learned potential PET-OMat, finite-difference Hessian to precondition DFT's relaxation, 2 runs (4 atoms): 10 to 11 s each on 4 vCPUs (AMD EPYC).", "VASP, vdW-DF2 relaxation, 2 runs (4 atoms): 2.8 min (300 k-points, 5 steps) and 4.4 min (1,568 k-points, 3 steps) on 16 vCPUs.", "VASP, vdW-DF2 single point with band energies (4 atoms, 648 k-points, bands at 292 k-points): 85 s on 16 vCPUs (AMD EPYC).", "Together these used 5.4 vCPU-hours."]}}